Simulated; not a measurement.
{"reaction": "Fe(CO)4(PMe3) → Fe(CO)4 + PMe3", "what": "Loss of PMe3 from tetracarbonyl(trimethylphosphine)iron as a neutral molecule, in the gas", "ligands": {"CO": "carbonyl", "PMe3": "trimethylphosphine"}, "about": "Each species is calculated as one uncharged molecule in vacuum, in its lowest form found, whatever its form in a real solid, liquid or vapour. Molecules are chosen to fill series, and some have never been made.", "series": ["Loss of L from Fe(CO)4L as a neutral molecule, in the gas"], "method": {"program": "The DFT code, in Gaussian basis sets, with all electrons and scalar relativity (X2C).", "structures": "Shapes, conformers and spins were searched with the learned potential OrbMol-v2. The lowest few of each spin were then relaxed in PBE0-D3(BJ), which also gave the harmonic vibrations. That used x2c-TZVPPall on C and H, and the energies' basis on other atoms.", "energies": "Single points on those structures, each with a search for lower electronic states, in x2c-TZVPPall (quadruple zeta from K on) with added diffuse functions, and with no counterpoise correction. Open shells are unrestricted, and so is a singlet where that lowers it. Each species has the spin that is lowest in ωB97M-V, which is the main method. ωB97M(2) is a double hybrid. Its second-order term can fail badly for a partly filled d shell, above all in the first row.", "CCSD(T)": "On restricted Hartree–Fock orbitals, in x2c-TZVPPall, plus MP2's change on going to x2c-QZVPPall with added diffuse functions. Hf to Hg instead have cc-pwCVTZ-PP and cc-pwCVQZ-PP, with core potentials. The valence is correlated, with any shells just under it, and the rest is frozen. It isn't extrapolated to a complete basis.", "thermal_terms": "An ideal gas at 1 bar, of rigid rotors with PBE0-D3(BJ)'s unscaled harmonic vibrations. The entropy of modes under about 100 cm⁻¹ is damped by Grimme's formula. Only one conformer counts, so entropies and free energies of floppy molecules are rough. All the methods share these terms, and the spin–orbit shift.", "charges_and_bond_orders": "Intrinsic charges and spin populations come from the DFT code's own form of intrinsic atomic orbitals, and bond orders are Wiberg–Mayer indices in similar orbitals.", "spin_orbit_coupling": "Only degenerate radicals' first-order lowering is counted, from their PBE0 orbitals, or for a free atom from the DFT code's built-in PBE atom."}, "check_against_measurements": "On 25 measured binding enthalpies of neutral ligands (mostly CO on transition metals, and amines and ethers on group 13), ωB97M-V is off by a mean of 13 kJ/mol (12%), and misses the marks that were set beforehand. Its changes between like molecules are 52% off, and 23 of the 27 clear ones have the right sign. The other methods' mean errors are PBE0-D3(BJ) 14% (a miss), r²SCAN-D4 17% (a miss), ωB97M(2) 27% (a miss), CCSD(T) 9.9% on 18. CCSD(T)'s leaves out 2 cases with a free Cu atom or opposed spins, withheld by a rule made after this check showed that such values can be far off.", "check_of_the_search": "Of 139 random reactions that were searched again, with 2.5 times the effort and other random starts, 0 of 263 species and 2 of 32 saddles came out over 4 kJ/mol lower. The largest fall in a barrier was 41 kJ/mol (13%). The reaction enthalpies moved by a mean of 0.1 kJ/mol (0.04%). That leaves out 1 whose repeat hadn't ended.", "doubts": ["Some of these results are doubtful; see the notes after them."], "products_less_reactants": {"enthalpy_at_298_K_kJ_per_mol": {"ωB97M-V": 184.0, "PBE0-D3(BJ)": 204.3, "r²SCAN-D4": 226.4, "ωB97M(2)": 324.1, "CCSD(T)": 242.4}, "agreement": "The 5 values agree on its sign. They span 140 kJ/mol, or 76% of ωB97M-V's.", "its_parts_kJ_per_mol": {"ωB97M-V electronic energy": 195.6, "spin–orbit shift": 0.0, "PBE0-D3(BJ) zero-point energy": -13.9, "heating to 298 K": 2.2}, "PBE0-D3(BJ)_entropy_at_298_K_J_per_mol_K": 208, "ωB97M-V_Gibbs_energy_at_1_bar_kJ_per_mol": {"298 K": 122, "500 K": 78, "700 K": 35}, "D3(BJ)_dispersion's_part_of_PBE0's_value_kJ_per_mol": 30.8}, "the_broken_bond_in_PBE0-D3(BJ)": {"ligand": "PMe3", "distances_Å": {"Fe–P": 2.209}, "bond_order": 0.49, "relaxed_force_constant_N_per_m": 184, "ligand's_intrinsic_charge_e": 0.4, "ligand's_Bader_charge_e": 0.36, "electronic_energy_to_part_the_unrelaxed_fragments_kJ_per_mol": 303, "their_relaxation_afterwards_kJ_per_mol": {"the rest": -80, "the ligand": -7}}, "ceilings_on_the_rate": {"method": "A rough ceiling, as no path was searched: the equilibrium constant, times the rate at which the two products would rejoin if every collision of hard spheres 5 Å across did so, and at most kT/h. A barrier to rejoining, a change of spin or the need to line up makes the real rate lower, perhaps by powers of ten. It's the forward rate alone, in the high-pressure limit, so a small molecule at a reactor's pressure can be far slower, and a surface far faster. The rates aren't checked against measurements, and an error of 10 kJ/mol changes one 8-fold at 300 °C. The methods share their entropies, whose error can be tenfold too, and isn't in the spread.", "200 °C": {"log10_of_the_rate_per_s": {"ωB97M-V": 0.4, "PBE0-D3(BJ)": -1.8, "r²SCAN-D4": -4.3, "ωB97M(2)": -15.0, "CCSD(T)": -6.0}, "spread_across_methods_in_powers_of_ten": 15.5, "in_ωB97M-V": {"set_by": "the products' parting", "ΔH_kJ_per_mol": 183, "log10_of_the_prefactor_of_exp(−ΔH/RT)_per_s": 20.6}}, "300 °C": {"log10_of_the_rate_per_s": {"ωB97M-V": 4.0, "PBE0-D3(BJ)": 2.1, "r²SCAN-D4": 0.1, "ωB97M(2)": -8.8, "CCSD(T)": -1.3}, "spread_across_methods_in_powers_of_ten": 12.8, "in_ωB97M-V": {"set_by": "the products' parting", "ΔH_kJ_per_mol": 182, "log10_of_the_prefactor_of_exp(−ΔH/RT)_per_s": 20.6}}, "400 °C": {"log10_of_the_rate_per_s": {"ωB97M-V": 6.5, "PBE0-D3(BJ)": 4.9, "r²SCAN-D4": 3.2, "ωB97M(2)": -4.4, "CCSD(T)": 1.9}, "spread_across_methods_in_powers_of_ten": 10.9, "in_ωB97M-V": {"set_by": "the products' parting", "ΔH_kJ_per_mol": 181, "log10_of_the_prefactor_of_exp(−ΔH/RT)_per_s": 20.5}}}, "species": [{"species": "Fe(CO)4(PMe3)", "name": "tetracarbonyl(trimethylphosphine)iron", "formula": "C7H9FeO4P", "spin": "singlet", "spins_tried": ["singlet", "triplet"], "starts_relaxed": {"by the learned potential": 30, "by DFT, until clearly higher": 3}, "in_PBE0-D3(BJ)": {"bonds_to_the_centre": [{"ligand": "CO", "count": 4, "distances_Å": {"Fe–C": 1.765}, "bond_order": 0.82, "relaxed_force_constant_N_per_m": 321, "ligand's_intrinsic_charge_e": -0.25}, {"ligand": "PMe3", "count": 1, "distances_Å": {"Fe–P": 2.209}, "bond_order": 0.49, "relaxed_force_constant_N_per_m": 184, "ligand's_intrinsic_charge_e": 0.4}], "angles_degrees": {"C–Fe–C": [92, 120], "C–Fe–P": [88, 180]}, "centre's_charge_e": {"intrinsic": 0.45, "Bader": 0.61}, "dipole_moment_D": 5.44, "highest_filled_level_eV": -6.43, "orbital_gap_eV": 5.93, "zero_point_energy_kJ_per_mol": 394.7, "entropy_at_298_K_J_per_mol_K": 521, "strongest_harmonic_infrared_bands_[cm⁻¹,km/mol]": [[673, 373], [973, 148], [2044, 2582], [2085, 381], [2150, 547]], "atoms_Å": "Fe 0.000 0.000 0.000; C -1.059 1.053 -0.940; O -1.747 1.754 -1.532; C 1.752 0.156 -0.148; O 2.890 0.275 -0.227; C -0.063 -1.279 -1.223; O -0.105 -2.103 -2.009; C -0.684 -1.055 1.238; O -1.128 -1.722 2.058; C 1.090 1.214 2.986; P 0.076 1.593 1.529; C 0.746 3.179 0.954; C -1.530 2.050 2.242; H 1.081 2.042 3.696; H 2.115 1.018 2.670; H 0.703 0.317 3.469; H 1.762 3.030 0.590; H 0.138 3.549 0.128; H 0.752 3.916 1.759; H -1.417 2.839 2.987; H -2.192 2.393 1.447; H -1.979 1.172 2.707"}}, {"species": "Fe(CO)4", "name": "tetracarbonyliron", "formula": "C4FeO4", "spin": "triplet", "⟨S²⟩_in_ωB97M-V": 2.028, "spins_tried": ["singlet", "triplet"], "electronic_energies_of_other_low_spins_over_this_one_kJ_per_mol": {"singlet": {"ωB97M-V": 43.4, "PBE0-D3(BJ)": 39.7, "r²SCAN-D4": 29.1, "ωB97M(2)": -34.8}}, "starts_relaxed": {"by the learned potential": 34, "by DFT, until clearly higher": 4}, "in_PBE0-D3(BJ)": {"bonds_to_the_centre": [{"ligand": "CO", "count": 2, "distances_Å": {"Fe–C": 1.818}, "bond_order": 0.77, "relaxed_force_constant_N_per_m": 229, "ligand's_intrinsic_charge_e": -0.17}, {"ligand": "CO", "count": 2, "distances_Å": {"Fe–C": 1.844}, "bond_order": 0.74, "relaxed_force_constant_N_per_m": 212, "ligand's_intrinsic_charge_e": -0.13}], "angles_degrees": {"C–Fe–C": [97, 99, 151]}, "centre's_charge_e": {"intrinsic": 0.59, "Bader": 0.76}, "centre's_intrinsic_spin_population": 1.63, "dipole_moment_D": 1.11, "highest_filled_level_eV": -6.86, "orbital_gap_eV": 3.75, "zero_point_energy_kJ_per_mol": 85.5, "entropy_at_298_K_J_per_mol_K": 413, "strongest_harmonic_infrared_bands_[cm⁻¹,km/mol]": [[439, 44], [526, 64], [559, 83], [2094, 1078], [2106, 2734]], "atoms_Å": "Fe 0.000 0.000 0.000; C 0.174 -1.719 -0.566; O 0.274 -2.796 -0.920; C -1.809 0.006 0.181; O -2.941 0.002 0.293; C 0.143 0.866 -1.621; O 0.186 1.359 -2.643; C 0.480 -0.215 1.768; O 0.734 -0.396 2.859"}}, {"species": "PMe3", "name": "trimethylphosphine", "formula": "C3H9P", "smiles": "CP(C)C", "spin": "singlet"}], "notes_on_the_results": {"doubts": ["ωB97M-V's reaction energy is 58 kJ/mol below CCSD(T)'s 254 (both electronic), so the main value is unsure.", "The reaction energy by ωB97M(2) lies 98 kJ/mol outside the range of ωB97M-V, PBE0-D3(BJ) and r²SCAN-D4. Either side may be wrong, as where one determinant describes a species badly.", "The methods disagree on the spin of Fe(CO)4: the singlet is lower in ωB97M(2). Every value is for the triplet.", "The DFT code warned of Fe(CO)4(PMe3) in CCSD(T) (failed full ci check), so that method's value is less sure.", "CCSD(T) is unsure for Fe(CO)4, whose T1 diagnostic is 0.046."]}, "run_times": ["search over shapes, conformers and spins, with the learned potential OrbMol-v2, 3 runs (9 to 22 atoms): 17 to 265 s each on 4 vCPUs (AMD EPYC).", "PBE0-D3(BJ) relaxations and vibrations, in the DFT code (22 atoms): 667 s on 16 vCPUs (AMD EPYC).", "single points in four functionals, with PBE0's charges and bond orders, in the DFT code (22 atoms): 184 s on 16 vCPUs (AMD EPYC).", "PBE0-D3(BJ) relaxations and vibrations, in the DFT code, 2 runs (9 to 13 atoms): 23 to 2,330 s each on 4 vCPUs (AMD EPYC).", "single points in four functionals, with PBE0's charges and bond orders, in the DFT code, 3 runs (9 to 13 atoms): 56 to 347 s each on 4 vCPUs (AMD EPYC).", "CCSD(T) in a triple-zeta basis, and MP2 in a quadruple-zeta one, in the DFT code (22 atoms): 53 s on one H200.", "CCSD(T) in a triple-zeta basis, and MP2 in a quadruple-zeta one, in the DFT code, 2 runs (9 to 13 atoms): 18 to 1,869 s each on 16 vCPUs (AMD EPYC).", "PBE0-D3(BJ) single points of the two unrelaxed fragments, in the DFT code (9 atoms): 30 s on 8 vCPUs (AMD EPYC)."]}